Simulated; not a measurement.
{"formula": "Fe2CrGa", "space_group": "Fm-3m", "property": "orbital make-up of the electronic states", "method": {"name": "r²SCAN, with Löwdin's projections of the states", "program": "our DFT code", "known_error": "In our tests on 61 crystals, our DFT code and VASP agreed within 0.05 eV on a centre and 1 point on a share nine times in ten, but another choice of orbitals often changes a share by 10 to 60% of itself, and typically moves a centre by 0.1 eV, or by 0.3 for an early metal's d and 0.7 for a metal's p."}, "notes": ["Our DFT code projects the states on free atoms' orbitals, made orthogonal by Löwdin's method, and our own script averages over energy, so counts and shares are approximate.", "A shell's centre is the mean energy of the middle 80% of its filled states, over all its element's atoms, and its marks are the means around their 10% and 90% points. Its count includes its share of the bonds, so a formally empty shell has one too.", "Energies are from the Fermi level, and states are counted down to −12 eV, or −17 for Cr 3d, Ga 4s and Ga 4p. A shell may have gaps between its marks, so its centre is a mean and needn't be a level. Weight in a distant band can pull a mark far out, and the centre too.", "Densities of states are of both spins, and are converged to about 5%, except beside narrow peaks and in dips. Those at the Fermi level are averaged over about 0.1 eV, so beside a steep edge they take in its tail.", "The rest of the states lies in shells that aren't named, such as most elements' outer s, or in no orbital, as between the atoms. Most metals' empty p shells aren't projected on, so their neighbours' counts and shares take in part of that weight.", "The remaining notes are on the crystal's structure and ground state.", "r²SCAN puts the magnetic metals Cr, Fe and Co too low in energy beside many of their compounds, so one that has been made can seem unstable, most of all where that element is among its competing phases.", "r²SCAN can give a metal moments that are too large, or that the real one lacks, and can choose the wrong order."], "caution": "The crystal's structure or ground state is in some doubt; see the notes after the results.", "values": {"filled_shells": {"Fe 3d": {"electrons_per_atom": 6.7, "centre_eV": -2.8, "lower_mark_eV": -4.6, "upper_mark_eV": -0.9}, "Cr 3d": {"electrons_per_atom": 5.2, "centre_eV": -2.13, "lower_mark_eV": -4.6, "upper_mark_eV": -0.6}, "Ga 4s": {"electrons_per_atom": 1.2, "centre_eV": -7.91, "lower_mark_eV": -9.6, "upper_mark_eV": -3.5}, "Ga 4p": {"electrons_per_atom": 2.8, "centre_eV": -3.86, "lower_mark_eV": -6.3, "upper_mark_eV": -1.3}}, "states_at_the_fermi_level_per_eV_per_atom": 0.53, "mean_states_per_eV_per_atom_in_ranges_from_the_fermi_level": {"−1.5 to 0 eV": 0.91, "−0.3 to 0 eV": 0.5, "0 to 0.3 eV": 0.75, "0 to 1.5 eV": 0.95}, "shares_at_the_fermi_level_percent": {"Fe 3d": 55, "Cr 3d": 31, "Ga 4p": 8, "Ga 4s": 1, "the rest": 5}, "states_at_the_fermi_level_per_eV_per_atom_of_its_element": {"Fe 3d": 0.58, "Cr 3d": 0.65, "Ga 4s": 0.027, "Ga 4p": 0.16}}, "structure": {"cell": {"a": 5.802}, "sites": [["Fe", "8c", 0.25, 0.25, 0.25], ["Cr", "4a", 0, 0, 0], ["Ga", "4b", 0.5, 0.5, 0.5]], "relaxed_in": "r²SCAN", "starting_structure": "a calculated one from the Alexandria database"}, "ground_state": {"method": "r²SCAN", "program": "our DFT code", "energy_above_hull_meV_per_atom": 189, "magnetic_order": "antiferromagnetic"}, "notes_on_the_results": {"notes": ["Within 1.5 eV of the Fermi level the density of states, per eV and atom and averaged over about 0.1 eV, is highest (1.90) at the upper end of that range. Within 1.5 eV of the Fermi level it is lowest (0.44) at −0.35 eV.", "The remaining notes are on the crystal's structure and ground state.", "In its magnetic order, a distortion strains the crystal by up to 2.3% and shifts atoms by up to 0.07 Å, which is averaged out in the structure that is given."]}, "run_times": {"this_property": ["Our DFT code, r²SCAN single point with density of states (8 atoms, 486 k-points, 2,816-point k-mesh for the density of states, spin-polarised): 77 s on 16 vCPUs (Intel Xeon)."]}}